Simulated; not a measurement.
{"formula": "NaNO2", "space_group": "Imm2", "property": "infrared spectrum", "method": {"name": "r²SCAN, from the harmonic vibrations at Γ and the Born charges", "program": "dft", "known_error": "In our tests of r²SCAN on 200 measured infrared and Raman lines of 41 crystals, half of the frequencies were within 1.6% and nine in ten within 7%, soft ones worst, but no intensity was compared with a measurement."}, "notes": ["The lines are at their harmonic, transverse frequencies. Stability away from Γ wasn't calculated. Intensities are areas, averaged over directions and for a mole of the formula as it's written. A relative one has the largest as 100, and is null where symmetry forbids the line. Brackets give the direction of the field that is absorbed. Only the main shares of the kinetic energy are given.", "The remaining notes are on the crystal's structure and ground state.", "The gap in r²SCAN is typically 20 to 30% too narrow, by our tests."], "structure": {"cell": {"a": 3.489, "b": 5.388, "c": 5.515}, "sites": [["Na", "2a", 0, 0, 0], ["N", "2a", 0, 0, 0.464], ["O", "4d", 0, 0.196, 0.5876]], "relaxed_in": "r²SCAN", "starting_structure": "a measured one from the Crystallography Open Database"}, "values": {"infrared_active_lines": 8, "strongest_line_cm-1": 1247, "its_intensity_km_per_mol": 973, "total_intensity_km_per_mol": 1253, "highest_polar_longitudinal_frequency_cm-1": 1385, "lines": [{"frequency_cm-1": 139, "symmetry": "A2", "relative_intensity": null, "raman_active": true, "kinetic_energy": "O 100%", "motion": "turns NO₂ groups"}, {"frequency_cm-1": 167, "symmetry": "B1 (∥ a)", "relative_intensity": 5, "raman_active": true, "kinetic_energy": "Na 61%, N 30%"}, {"frequency_cm-1": 168, "symmetry": "B2 (∥ b)", "relative_intensity": 3, "raman_active": true, "kinetic_energy": "O 65%, Na 20%, N 15%", "motion": "turns NO₂ groups"}, {"frequency_cm-1": 212, "symmetry": "B2 (∥ b)", "relative_intensity": 8, "raman_active": true, "kinetic_energy": "O 52%, Na 47%"}, {"frequency_cm-1": 215, "symmetry": "A1 (∥ c)", "relative_intensity": 8, "raman_active": true, "kinetic_energy": "Na 67%, O 24%"}, {"frequency_cm-1": 251, "symmetry": "B1 (∥ a)", "relative_intensity": 2, "raman_active": true, "kinetic_energy": "N 50%, O 44%", "motion": "turns NO₂ groups"}, {"frequency_cm-1": 842, "symmetry": "A1 (∥ c)", "relative_intensity": 0, "raman_active": true, "kinetic_energy": "O 82%, N 18%", "motion": "bends NO₂ groups"}, {"frequency_cm-1": 1247, "symmetry": "B2 (∥ b)", "relative_intensity": 100, "raman_active": true, "kinetic_energy": "N 64%, O 36%", "motion": "stretches N–O antisymmetrically"}, {"frequency_cm-1": 1367, "symmetry": "A1 (∥ c)", "relative_intensity": 2, "raman_active": true, "kinetic_energy": "N 53%, O 47%", "motion": "stretches N–O symmetrically"}]}, "measured": ["The measured highest Raman-active phonon that isn't an LO mode is 1327 cm⁻¹, at room temperature, by Raman scattering (Chen et al., arXiv:2511.01389, 2025).", "A measured frequency includes anharmonicity, which a harmonic one leaves out, and a mode that the measurement doesn't see can lie higher."], "ground_state": {"method": "r²SCAN", "program": "dft", "energy_above_hull_meV_per_atom": 29, "magnetic_order": "none"}, "notes_on_the_results": {"notes": ["By symmetry, the optical modes are A2, seen in Raman spectra alone; and 3A1 + 2B1 + 3B2, seen in both Raman and infrared spectra.", "Only a few kinds of bond are examined in naming a mode's motion, so it may also stretch others. The measured lines, matched by symmetry and order, are from Chen et al. (arXiv:2511.01389; at 300 K).", "The Born charges, as means over directions and each element's atoms, are 1.10 for Na, 0.90 for N and −1.00 for O. A line's dipole needn't follow from the mean Born charges, since their principal values run from −0.11 to 2.62 for N and from −2.05 to −0.46 for O."]}, "run_times": {"this_property": ["r²SCAN DFPT Γ-point phonons, permittivity and Born charges with their ground state (4 atoms, 180 k-points, further k-points of its own for the field's response): 15 s on 4 vCPUs (AMD EPYC)."]}}